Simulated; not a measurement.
{"formula": "Cu3Ga", "space_group": "I4/mmm", "property": "Bader charges", "method": {"name": "r²SCAN, with Bader's analysis of the density", "program": "our DFT code", "known_error": "In our tests on over 100 crystals, our DFT code's and VASP's mean charges of an element differed by 0.01 e in the median, and by about 0.3 e at most, in perchlorates, where our DFT code's match a calculation with all the electrons."}, "notes": ["A Bader charge is not an oxidation state: in a salt it's usually smaller, and in an alloy it also counts how the atoms share the space.", "Our own script averages the atoms' charges, and gives any maximum of the density on a bond between two like atoms of a non-metal or metalloid to those atoms.", "Electrons between the atoms, as in an electride, count as an atom's unless the density has a maximum there."], "caution": "The crystal's structure or ground state is in some doubt; see the notes after the results.", "values": {"mean_charges_e": {"Cu": -0.08, "Ga": 0.25}, "mean_basin_volumes_Å3": {"Cu": 11.9, "Ga": 12.8}}, "structure": {"cell": {"a": 3.655, "c": 7.267}, "sites": [["Cu", "2a", 0, 0, 0], ["Cu", "4d", 0, 0.5, 0.25], ["Ga", "2b", 0, 0, 0.5]], "relaxed_in": "r²SCAN", "starting_structure": "a calculated one from the Alexandria database"}, "ground_state": {"method": "r²SCAN", "program": "our DFT code", "energy_above_hull_meV_per_atom": 7, "magnetic_order": "none"}, "notes_on_the_results": {"notes": ["The remaining notes are on the crystal's structure and ground state.", "The crystal lies 7 meV per atom above another structure of this formula, one built by analogy with a form of Cu₃Al, in space group Pmmn."]}, "run_times": {"this_property": ["Our DFT code, r²SCAN single point with Bader charges (4 atoms, 4,500 k-points): 21 s on 4 vCPUs (AMD EPYC)."]}}